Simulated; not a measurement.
{"series": "S in place of the As on the dangling bonds in a stack of Al₂O₃ on As-terminated GaAs(001)", "what_changes": "the site", "about": "These values are gathered from the members' own records, and the series may have further members that aren't given here. A pair of members is compared in the methods that have both. The methods disagree on it if two put it in opposite orders, each by more than any stated margin, and it's otherwise too close to tell if one is within that margin. Signs are counted likewise. A percentage is null where the mean size is within the margin. Agreement between methods doesn't show that they're right.", "quantities": [{"quantity": "the energy that passivation takes up, in eV, with atoms exchanged with their elements and the Fermi level at mid-gap in GaAs", "methods_and_checks": ["Plane-wave PAW DFT, with waves that fade out about a cutoff of 510 eV and end at 561, the one k-point (¼, ¼, ¼) and 0.01 eV of Gaussian smearing. The meta-GGA r²SCAN and the screened hybrid HSE06 each relaxed all the atoms, at a fixed lattice. The learned potential PET-MAD proposed the forms. Each defect is in its lowest held charge, and a group such as OH is whole unless a note says otherwise. A layer's band edges are calculated apart, in the same functional on a k-mesh, and lined up by the potential at its inner atoms. They are the bulk material's, and lack a thin layer's confinement, though a monolayer's are those of the lone sheet. A crystal's have r²SCAN's shift from spin–orbit coupling, which nothing else has, and a glass's lie in the tails of its bands. Against 10 measured activation energies of H₂'s reaction with dangling bonds and of the H's loss, with zero-point terms, HSE06 was 0.35 eV off on average (16% of their size). That missed our marks, but beat predicting no change between like cases. The others' mean misses were: HISS 0.36 eV (17%), r²SCAN 0.39 eV (18%). At the Si and Ge of a channel, its barriers counted from H₂ in the gas were on average 0.33 eV too low (21%), and its energies to free an H atom 0.48 eV too high (18%). Some of the measured barriers count from H₂ dissolved in the oxide, which could move that first error by 0.1 eV (6%) either way. Those are all in Si, SiGe, SiC or SiO₂, and no other material's, passivant's or step's energy was checked. r²SCAN's anharmonic X–H stretches were on average 2.6% from 12 measured ones, some of them on free surfaces. That failed our check, as it did no better between like cases than predicting no change. Against 10 measured levels of dangling bonds at Si and SiC under SiO₂, HSE06 was 0.58 eV off on average (28% of the gap). That failed our check, as it did no better between like cases than predicting no change. On Si its +1/0 levels were on average 0.31 eV too low (28%), and its 0/−1 levels 0.13 eV too high (12%). On SiC those of a C adatom over a second-layer C, which may not be the measured centre, were 2.01 eV too high (62%). Against 46 measured levels of main-group defects in bulk crystals, placed in the middle of such stacks' channels, HSE06 gave a value for 43, and was 0.13 eV off on average (7% of the gap). That missed our marks, but beat predicting no change between like cases. Against 24 measured levels of transition metals placed likewise, HSE06 was 0.18 eV off on average (13% of the gap). That passed our check. Against 9 measured levels in insulators, which are less surely assigned, HSE06 gave a value for 7, and was 0.54 eV off on average (8% of the insulator's calculated gap), mostly too low. That missed our marks, but beat predicting no change between like cases. Against 36 measured valence offsets at insulators, HSE06 was 0.73 eV off on average (36% of their size), mostly too low. That missed our marks, but beat predicting no change between like cases. HSE06's isotropic hyperfine couplings were a median of 22% from 9 measured ones. That missed our marks, but beat predicting no change between like cases. For Al₂O₃ on As-terminated GaAs(001), the HSE06 barrier for holes from GaAs into amorphous Al₂O₃, as a mean over its interfaces, is 1.01 eV (36%) over the median of 3 laboratories' measurements, which span 0.7 eV. For Al₂O₃ on As-terminated GaAs(001), the HSE06 barrier for electrons from the valence edge of GaAs into amorphous Al₂O₃, as a mean over its interfaces, is 1.87 eV (54%) under the median of 2 laboratories' measurements. On Al₂O₃ on As-terminated GaAs(001): Its faces' As was allowed to bond to the film's metal but not to O, which sets a large dipole. Eight As atoms there are threefold. In HSE06 the film's bands, and probably its defects' levels with them, lie 1.0 eV lower against the channel than on a cation-terminated (001) face, and the barrier for electrons is 0.4 eV in place of 1.4. Measured barriers are nearer the latter."], "members": [{"member": "a dangling bond on As, backed by two Ga and one Al, at H107, 1.0 Å into the GaAs from interface 2, the lower As-terminated (001) face of GaAs under Al₂O₃", "note": "At mid-gap HSE06 has the charge +1 when bare, and 0 with the passivant. With the passivant: In HSE06's charge +2 every held start rebonded, so that the defect left the site at which it was made, or spread into the glass. A level to a charge that stayed includes that rearrangement, which needn't be undone when the carrier returns. ", "HSE06": -0.7, "HISS": -0.77, "r²SCAN": -0.87}, {"member": "a dangling bond on As, backed by two Ga and one As, at H108, 1.2 Å into the GaAs from interface 2, the lower As-terminated (001) face of GaAs under Al₂O₃", "note": "At mid-gap HSE06 has the charge −1 when bare, and 0 with the passivant.", "HSE06": -0.21, "HISS": -0.17, "r²SCAN": -0.21}, {"member": "a dangling bond on As, backed by two Ga, at H106, 0.7 Å into the GaAs from interface 1, the upper As-terminated (001) face of GaAs under Al₂O₃", "note": "At mid-gap HSE06 has the charge +1 when bare, and 0 with the passivant. ", "HSE06": -0.99, "HISS": -1.11, "r²SCAN": -1.12}], "agreement": {"margin": 0.05, "all methods": {"on_each_member's_sign": {"agree": 3, "disagree": 0}, "on_each_pair's_order": {"agree": 3, "disagree": 0}}, "HISS against HSE06": {"on_each_member's_sign": {"agree": 3, "disagree": 0}, "on_each_pair's_order": {"agree": 3, "disagree": 0}, "mean_difference": -0.05, "mean_absolute_difference_as_percent_of_the_mean_size": 12.1, "mean_absolute_difference_in_changes_between_members_as_percent_of_their_mean_size": 20.5}, "r²SCAN against HSE06": {"on_each_member's_sign": {"agree": 3, "disagree": 0}, "on_each_pair's_order": {"agree": 3, "disagree": 0}, "mean_difference": -0.1, "mean_absolute_difference_as_percent_of_the_mean_size": 15.8, "mean_absolute_difference_in_changes_between_members_as_percent_of_their_mean_size": 21.8}}}]}